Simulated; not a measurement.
{"formula": "Bi2MoO6", "space_group": "Cmce", "property": "point defect", "of": {"defect": "O vacancy", "site_is_one_of": [["O", "8e", 0.25, 0.2499, 0.25], ["O", "8e", 0.25, 0.4813, 0.25], ["O", "8f", 0, 0.1099, 0.0766]]}, "method": {"name": "r²SCAN supercell at one k-point, searched from several starting structures in PBEsol, corrected for its size, and set against HSE06's band edges", "program": "VASP 6.6.1, with our DFT code for the band edges and the permittivity, and pydefect 0.10.1 for the correction", "known_error": "Seven anion vacancies' levels were 0.6 eV from measured ones on average; formation energies were 0.5 eV off for Schottky and Frenkel pairs, nearly all in halides, and a like calculation of neutral oxygen vacancies was 0.8 eV off."}, "notes": ["The remaining notes are on the crystal's structure and ground state.", "A real form can lie above another if it is made at high pressure or temperature. DFT can also misrank two forms, as r²SCAN puts rutile above anatase, and hcp Co above bcc."], "caution": "Some of these results are doubtful; see the notes after them.", "values": {"stable_charges": null, "transition_levels": null, "formation_energy_with_fermi_level_at_valence_band_top_eV": null, "formation_energy_with_fermi_level_in_mid_gap_eV": null}, "structure": {"cell": {"a": 5.374, "b": 16.632, "c": 5.387}, "sites": [["Bi", "8f", 0, 0.1726, 0.4769], ["Mo", "4a", 0, 0, 0], ["O", "8e", 0.25, 0.2499, 0.25], ["O", "8e", 0.25, 0.4813, 0.25], ["O", "8f", 0, 0.1099, 0.0766]], "relaxed_in": "r²SCAN", "starting_structure": "a calculated one from the Materials Project"}, "ground_state": {"method": "r²SCAN", "program": "our DFT code", "energy_above_hull_meV_per_atom": 59, "magnetic_order": "none"}, "notes_on_the_results": {"notes": ["By its imaginary polar vibration the perfect crystal would distort at 0 K, and these numbers are for the undistorted form.", "Charges from +2 to 0 were calculated, in a supercell of 72 atoms whose images lie 10.3 Å apart. There, at one mean-value k-point, away from Γ, VASP relaxed eight defect structures with PBEsol, and then, with r²SCAN, the best at each charge that the defect held. A relaxation stops, often at its first step in the second functional, once it is predicted to gain under 4 meV more in the first or 8 meV in the second, and that gain is counted. One that runs out of steps may have up to 50 meV left. The size correction (after Kumagai and Oba) uses a static permittivity taken as 76 to over 200 by axis. In our DFT code's perturbation theory with r²SCAN a polar vibration is imaginary, at 362i cm⁻¹, so the crystal has no static permittivity of its own, and that vibration is taken as real and very soft.", "In our DFT code's perturbation theory with r²SCAN a polar vibration at Γ is imaginary, at 362i cm⁻¹, so the crystal would distort, unless zero-point motion or heat holds it. The numbers below are for its undistorted form, and may include some of that distortion's gain. Any correction for the cell's size uses a stand-in for its permittivity. So they are printed only as calculated, and, whatever is said below, none counts as a value.", "The band edges are HSE06's, by our DFT code, 1.0 eV apart. Aligned by the mean electrostatic potential, HSE06's valence-band top lies 0.51 eV below r²SCAN's, and its conduction-band bottom 0.01 eV above r²SCAN's, whose gap is 0.45 eV with the supercell's settings. These values leave out spin–orbit coupling, which widens the ground state's gap by 0.03 eV. Unless it is said below, a deep level stays put while those edges move, so its depth changes by that edge's shift.", "The defect's levels aren't settled, since at a charge of +2 the whole cell rearranged. Started from the same rearrangement, the perfect supercell falls by 3.00 eV in PBEsol, so at the search's rough settings the crystal itself isn't stable.", "These further numbers aren't settled. A state at a charge of +2 isn't counted, since the whole cell rearranged. r²SCAN has only that state, and so no level. The formation energy in mid-gap is then −6.63 eV, under the conditions of growth that favour the defect most.", "The remaining notes are on the crystal's structure and ground state.", "The crystal lies 59 meV per atom above another structure of this formula, a measured one (COD 9011351) in space group Pca2_1.", "In r²SCAN, a gap as narrow as this crystal's is often half the real one, or less."]}, "run_times": {"this_property": ["Our DFT code, r²SCAN single point (18 atoms, 36 k-points): 9 s on 4 vCPUs (AMD EPYC).", "Our DFT code, HSE06 single point with band energies (18 atoms, 75 k-points, bands at 3 k-points): 1.8 min on 16 vCPUs (AMD EPYC).", "Our DFT code, HSE06 single point (18 atoms, 75 k-points): 55 s on 16 vCPUs (AMD EPYC).", "Our DFT code, r²SCAN single point with band energies (18 atoms, 72 k-points, bands at 4 k-points): 10 s on 4 vCPUs (AMD EPYC).", "Our DFT code, r²SCAN DFPT Γ-point phonons, permittivity and Born charges with their ground state (18 atoms, 200 k-points, further k-points of its own for the field's response): 3.1 min on 16 vCPUs (AMD EPYC).", "pydefect, finite-size charge corrections, 6 runs: 2 to 5 s each on 4 vCPUs (AMD EPYC), summing to 22 s.", "Its runs, timed or not, include those on the perfect crystal, and any on an element, but not those behind its hull of competing phases."]}}